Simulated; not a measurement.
{"formula": "AgPuF6", "space_group": "P-31c", "property": "electric field gradients and quadrupole couplings", "method": {"name": "r²SCAN+U (U = 1 eV on Pu)", "program": "dft", "known_error": "In our tests on 74 crystals, none a known magnet or with a U, 83 quadrupole couplings lay typically 10% from the measured ones, but small ones can be far off, and in four salts with nearly degenerate d orbitals Fe's Mössbauer splittings were mostly 1.6 to 3 times too large."}, "notes": ["The gradients are for atoms at rest. Vzz is the tensor's principal value of largest size.", "Spin–orbit coupling is left out, which can move the gradients at and beside Pu. In our tests it moved some heavy elements' by next to nothing, and Bi's in Bi₂Se₃ by over half.", "The gradients are those of the magnetic state, whose order, uneven filling of the orbitals or slight distortion can give a site a gradient or an asymmetry that the structure's symmetry forbids. Where it makes a site's atoms differ, the largest is given.", "The remaining notes are on the crystal's structure and ground state.", "r²SCAN+U can choose the wrong magnetic order, or give one to a crystal that really has none."], "caution": "The crystal's structure or ground state is in some doubt; see the notes after the results.", "values": {"sites": {"Ag": {"Vzz_1e21_V_per_m2": -3.0, "asymmetry": 0.0, "Vzz_axis": "along c"}, "Pu": {"Vzz_1e21_V_per_m2": null}, "F": {"Vzz_1e21_V_per_m2": 9.09, "asymmetry": 0.12}}}, "structure": {"cell": {"a": 5.544, "c": 10.979}, "sites": [["Ag", "2c", "1/3", "2/3", 0.25], ["Pu", "2b", 0, 0, 0], ["F", "12i", 0.0371, 0.3202, 0.1119]], "relaxed_in": "r²SCAN+U (U = 1 eV on Pu)", "starting_structure": "a calculated one from the Alexandria database"}, "ground_state": {"method": "r²SCAN+U", "program": "dft", "energy_above_hull_meV_per_atom": 96, "magnetic_order": "ferromagnetic", "kind_of_order_is_decided_in_this_method": false}, "notes_on_the_results": {"notes": ["In 10²¹ V/m², Vzz comes out as −10.9 (asymmetry 0.00) at Pu. That isn't given as a value, since the f shell may be partly filled, and this calculation can't be relied on for which of its orbitals are filled.", "By Löwdin's projections, Ag's d orbitals hold 9.80 electrons, and dxy + dx²−y² − (dxz + dyz)/2 − dz² is +0.01, with z along the axis of Vzz. These counts move charge from anions to cations, so they compare only between sites with like neighbours, and to about 0.03 electron. A positive imbalance makes Vzz more positive, but uneven p orbitals, which aren't counted, often outweigh it.", "The remaining notes are on the crystal's structure and ground state.", "Another structure of this formula, one built by analogy with a form of AgUF₆, in space group P4_2/mcm, lies 9 meV per atom below the crystal.", "The ground state's moments on plutonium are the spins alone, without the orbital moments that spin–orbit coupling brings. The real moments on plutonium, and their order, may be quite different, or they may vanish.", "The magnetic order is undecided, since the lowest states are too close to rank with confidence.", "The gap depends on the order: in r²SCAN+U and on the same k-points, another state, with opposed spins and no net moment, has a gap that is 0.09 eV wider.", "The electrons with a U may settle in several states, and this is the lowest that a search found in this cell."]}, "run_times": {"this_property": ["r²SCAN+U single point with electric field gradients (16 atoms, 196 k-points, spin-polarised): 43 s on 16 vCPUs (Intel Xeon).", "r²SCAN+U single point (16 atoms, 196 k-points, spin-polarised): 41 s on 16 vCPUs (Intel Xeon).", "Together these used 22 vCPU-minutes."]}}